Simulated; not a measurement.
{"formula": "Cu2HgSiTe2Se2", "space_group": "C2", "property": "relaxed structure and formation energy", "method": {"name": "r²SCAN+rVV10", "program": "dft", "known_error": "On compounds with a large volume per atom in our tests, it missed measured formation enthalpies by 0.06 eV per atom and volumes by 1.7% on average. Its competing phases and elements may have used any of our builds. Put on one zero, their energies agreed within 0.13 meV per atom in nine of ten, but about one magnetic run in fifty ended in another state."}, "notes": ["A learned potential took the relaxation's first steps, and DFT finished it. No distortion of lower symmetry was looked for, except any that an order of spins or orbitals brings, so the crystal may be unstable against one.", "The values with spin–orbit coupling rest on a further run, with no atom moved. All the others leave it out.", "The hull is built from a list of measured and predicted phases of these elements, in the same method. Most of those were relaxed by a learned potential and then loosely by DFT, which in a few left the potential's cell as it was.", "In our tests the cohesive energies of 22 transition metals missed by 0.4 eV per atom on average, and a compound carries its elements' errors in proportion.", "Our list of phases has no other structure of this formula, so none was compared.", "r²SCAN+rVV10 puts Cu's and Ag's filled d levels too high, so such a compound's gap is typically 0.6 to 1.1 eV too narrow, and can close."], "caution": "Some of these results are doubtful; see the notes after them.", "structure": {"cell": {"a": 12.661, "b": 5.932, "c": 5.909, "beta": 116.7}, "sites": [["Cu", "4c", 0.2499, 0, 0.2774], ["Hg", "2a", 0, 0.507, 0], ["Si", "2b", 0, 0.0332, 0.5], ["Te", "4c", 0.1391, 0.7859, 0.8607], ["Se", "4c", 0.1297, 0.2366, 0.4011]], "relaxed_in": "r²SCAN+rVV10", "before_relaxation": {"source": "a calculated one from the Open Quantum Materials Database", "space_group": "C2", "cell": {"a": 12.828, "b": 6.011, "c": 5.998, "beta": 116.78}, "sites": [["Cu", "4c", 0.2497, 0, 0.2731], ["Hg", "2a", 0, 0.4902, 0], ["Si", "2b", 0, 0.0272, 0.5], ["Te", "4c", 0.1373, 0.7805, 0.8622], ["Se", "4c", 0.132, 0.2309, 0.4081]]}}, "values": {"formation_energy_eV_per_atom": -0.224, "energy_above_hull_meV_per_atom": 31, "cohesive_energy_eV_per_atom": 3.25, "band_gap_eV": 0.23, "gap_is_direct": true, "least_direct_gap_eV": 0.23, "density_g_per_cm3": 6.44, "volume_Å3_per_atom": 24.78, "magnetic_order": "none", "formation_energy_with_spin_orbit_eV_per_atom": -0.223, "band_gap_with_spin_orbit_eV": 0.17, "least_direct_gap_with_spin_orbit_eV": 0.17, "dimensions_of_bonding": 3, "is_polar": true, "nearest_neighbours_Å": {"Si–Se": 2.31, "Cu–Se": 2.4, "Si–Te": 2.53, "Hg–Se": 2.72}, "neighbours": {"Cu": "2 Se at 2.40 and 2.41 Å and 2 Te at 2.56 Å [CuSe₂Te₂ tetrahedron, angles 99 to 116°]", "Hg": "2 Se at 2.72 Å and 2 Te at 2.80 Å [HgSe₂Te₂ tetrahedron]", "Si": "2 Se at 2.31 Å and 2 Te at 2.53 Å [SiSe₂Te₂ tetrahedron, angles 102 to 117°]", "Te": "1 Si at 2.53 Å, 2 Cu at 2.56 Å and 1 Hg at 2.80 Å", "Se": "1 Si at 2.31 Å, 2 Cu at 2.40 and 2.41 Å and 1 Hg at 2.72 Å"}, "shortest_distances_of_other_pairs_Å": {"Cu–Si": 3.94, "Cu–Cu": 3.96}, "lowest_mixture_of_other_formulas": [{"formula": "SiSe2", "space_group": "P2_1/c", "share_of_atoms": 0.345, "formation_energy_eV_per_atom": -0.504, "structure_is_by_analogy": true}, {"formula": "Cu7Te4", "space_group": "P-3m1", "share_of_atoms": 0.344, "formation_energy_eV_per_atom": -0.071, "structure_is_from": "OQMD"}, {"formula": "HgTe", "space_group": "F-43m", "share_of_atoms": 0.25, "formation_energy_eV_per_atom": -0.161, "structure_is_from": "the Materials Project"}, {"formula": "Cu5Si2Se7", "space_group": "C2", "share_of_atoms": 0.04, "formation_energy_eV_per_atom": -0.354, "structure_is_by_analogy": true}, {"formula": "Cu4Si", "space_group": "P2_13", "share_of_atoms": 0.021, "formation_energy_eV_per_atom": -0.088, "structure_is_from": "our own calculations"}], "energy_above_that_mixture_meV_per_atom": 31}, "notes_on_the_results": {"notes": ["With a gap as narrow as this crystal's, r²SCAN+rVV10 can put the wrong valley lowest, as it does in Ge.", "Through its 2 Te and 2 Se, Cu shares corners with 4 Cu (Cu–Se/Te–Cu 111 to 120°), 4 Hg and 4 Si. Through its 2 Te and 2 Se, Hg shares corners with 8 Cu and 4 Si. Through its 2 Te and 2 Se, Si shares corners with 8 Cu and 4 Hg.", "The formation energy is relative to fcc Cu, solid Hg, diamond Si, trigonal Te and trigonal Se.", "The SiSe₂ in the mixture lies 15 meV per atom below a measured form, which is in space group Ibam (COD 2107125).", "No moments survive from a start with parallel spins.", "The band gap is direct, at Γ.", "Spin–orbit coupling changes the gap by at most a third, and on average narrows the direct gaps by under a third of the least one, so the bands are taken not to be inverted by it."]}, "run_times": {"relaxation_and_ground_state": ["The learned potential PET-MAD, first guess at the structure, which DFT may not use (8 atoms): 17 s on 4 vCPUs (Intel Xeon).", "r²SCAN+rVV10 single point, 5 runs (8 atoms): from 5 s (60 k-points) to 32 s (48 k-points, spin-polarised) on 4 vCPUs, summing to 91 s.", "r²SCAN+rVV10 single point (8 atoms, 60 k-points, spin-polarised, light settings): 3 s on one H100 GPU.", "r²SCAN+rVV10 relaxation (8 atoms, 96 k-points, 6 steps): 25 s on 4 vCPUs (Intel Xeon 6975P-C).", "r²SCAN+rVV10 single point with band energies, 2 runs (8 atoms, 135 k-points): 10 s (bands at 5 k-points) and 64 s (bands at 172 k-points) on 4 vCPUs.", "r²SCAN+rVV10+SOC single point with band energies (8 atoms, 60 k-points, bands at 11 k-points): 11 s on 16 vCPUs (AMD EPYC).", "r²SCAN+rVV10+SOC single point with band energies (8 atoms, 60 k-points, with a search for the band edges over many further k-points): 1.9 min on 4 vCPUs (Intel Xeon Platinum 8259CL).", "Together these used 24 vCPU-minutes and 3 s of an H100."]}}